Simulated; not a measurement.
{"formula": "Cu3NbS4", "space_group": "P-43m", "property": "relaxed structure and ground state", "method": {"name": "revPBE", "program": "dft", "in_general": "The crystal is relaxed with density functional theory in a plane-wave PAW code, using revPBE, a GGA functional, with spin. DFT starts from a learned potential's guess (PET-MAD or PET-OMat) where that lies near the starting structure, and from the starting structure too where the guess goes far. A few collinear magnetic orders are tried wherever a moment survives, and the relaxation keeps the starting symmetry unless such an order lowers it. All this is at 0 K, for perfectly ordered crystals, without zero-point energy, spin–orbit coupling, a Hubbard U or long-range dispersion forces."}, "values": {"volume_Å3_per_atom": 22.12, "density_g_per_cm3": 3.86, "formation_energy_eV_per_atom": -0.595, "band_gap_eV": 1.67, "least_direct_gap_eV": 2.04, "magnetic_order": "none"}, "structure": {"cell": {"a": 5.615}, "sites": [["Cu", "3c", 0, 0.5, 0.5], ["Nb", "1b", 0.5, 0.5, 0.5], ["S", "4e", 0.261, 0.261, 0.261]], "relaxed_in": "revPBE", "starting_structure": "a measured one from the Crystallography Open Database", "before_relaxation": {"space_group": "P-43m", "cell": {"a": 5.5}, "sites": [["Cu", "3c", 0, 0.5, 0.5], ["Nb", "1b", 0.5, 0.5, 0.5], ["S", "4e", 0.2574, 0.2574, 0.2574]]}}, "measured": ["Measured at 294 K: a = 5.500 Å (Kars et al., Acta Crystallographica E, 2005; COD 2206580). The relaxed volume is 6.4% larger. In the measured cell, the relaxed fractional coordinates put every atom within 0.04 Å of its measured place."], "notes_on_the_results": {"notes": ["Relaxed Cu₃NbS₄: space group P-43m, 8 atoms in the primitive cell, 22.12 Å³ per atom, 3.86 g/cm³", "Neighbours: Cu has 4 S at 2.40 Å and 2 Nb at 2.81 Å [CuS₄ tetrahedron, angles 105 to 112°]. Nb has 4 S at 2.32 Å and 6 Cu at 2.81 Å [NbS₄ tetrahedron]. S has 1 Nb at 2.32 Å and 3 Cu at 2.40 Å. The shortest Cu–Cu distance is 3.97 Å.", "Formation energy: −0.595 eV per atom, from fcc Cu (space group Fm-3m), bcc Nb (space group Im-3m) and orthorhombic S₈ (space group Fddd).", "Magnetism: no moments survive from a start with parallel spins.", "Band gap (revPBE): 1.67 eV, indirect, from R to X. The least direct gap is 2.04 eV, at a point near k = (0.5, 0.5, 0.3). Here k is in the reciprocal axes of the conventional cell."]}, "run_times": {"this_calculation": ["revPBE single point, 2 runs (8 atoms): 6 s (256 k-points) and 11 s (54 k-points, spin-polarised) on 4 vCPUs (AMD EPYC).", "revPBE relaxation (8 atoms, 54 k-points, 5 steps): 7 s on 4 vCPUs (AMD EPYC).", "revPBE single point with band energies, 3 runs (8 atoms, 54 k-points): from 5 s (bands at 7 k-points) to 8 s (bands at 36 k-points) on 4 vCPUs (AMD EPYC), summing to 19 s.", "Together these used 2.9 vCPU-minutes."]}}